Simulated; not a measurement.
{"property": "formation energy and charge levels of a defect in a 2D semiconductor or insulator", "host": "monolayer InSe (GaSe type)", "formula": "InSe", "defect": "an adatom of Cr", "symbol": "Cr_ad", "series": ["Adatoms on monolayer InSe, with what is put in changing", "Monolayers with Cr as an adatom, with the host changing"], "method": "Plane-wave PAW DFT in our DFT code, on a free-standing monolayer that repeats only in its plane, with no symmetry and no vibrations. r²SCAN+rVV10 made 140 rough relaxations in a cell of 36 sites at one k-point, from different sites, remade bonds, random moves and net spins, and from the lowest neutral shapes among 120 relaxations in the learned potential PET-MAD and in another. r²SCAN+rVV10 relaxed the lowest few at each charge in the main cell of 144 sites at Γ, and HSE06, which has no dispersion here, relaxed the lowest few of those, and each charge's shape at the next. r²SCAN+rVV10 also tried HSE06's lowest. rev-vdW-DF2 relaxed only r²SCAN+rVV10's lowest, or failing that HSE06's. Each of these three functionals has its own lattice, which is held. Forces were brought under 0.025 eV/Å. The charges from −2 to +2 were tried. The screened hybrid is a single point on HSE06's structure. It is r²SCAN with a share of exact exchange that follows the sheet's calculated screening, from 14% at short range to 100% at long range. Spin–orbit coupling is only in the values that name it, which are single points with any moment along the normal. Each listed charge's lowest state in the main cell was tested by our DFT code's search for lower electronic states. A charged cell is corrected to a lone defect by our own form of the dielectric-slab correction (after Komsa and others, Phys. Rev. X 4, 031044), with r²SCAN+rVV10's static polarisabilities and the far atoms' potentials.", "lab_check_and_known_error": "This kind missed its lab check for levels, sites and ionisation energies, and passed it for the type of doping. The levels were measured by tunnelling in Mo and W dichalcogenides on substrates, while these sheets are free, and are themselves uncertain by 0.1 to 0.35 eV. With spin–orbit shifts added, HSE06's one-electron levels missed 21 measured depths by 0.30 eV on average (14% of the gap, against a mark of 10%), mostly by being shallower, and ordered 87% of clearly different pairs rightly. Its charge transition levels missed 12 by 0.29 eV (15%), the screened hybrid's by 0.27 (14%), and both ordered only 55% rightly. HSE06 had the measured type of doping in 24 of 26 cases, and the site, shape or spin in 10 of 14, some of them measured on thicker crystals, and two hosts' ionisation energies missed by 3% on average. Before doubtful measurements were set aside those were 25 of 29, 10 of 15 and, for three hosts, 6%. No formation energy was checked against a measurement. In r²SCAN+rVV10, and mostly in Mo and W dichalcogenides, a cell about twice as large moved formation energies and levels by 0.02 eV on average (under 1% of the mean energy or gap), though a shallow carrier's can move by 0.2. In that functional VASP repeated 49 formation energies to 0.02 eV on average (0.7% of their mean size), and 99 levels to under 0.01 eV (0.3% of the gap). In 59 cases from across this kind, a search with three times the starts found an HSE06 state that was over 0.1 eV lower (4% of a typical gap) at 10 of 195 charges, by up to 0.85 eV, though at none in a Mo or W dichalcogenide.", "definitions": "A defect counts as named while its guests stay near their sites and no other atom leaves its own by most of a bond. Other defects of the same atoms, such as swaps, weren't searched in full. Charge transition levels are thermodynamic, between the lowest shapes and spins found at each charge, and include the weakly screened energy of charging a sheet in vacuum. Of the band gaps, only the screened hybrid's and G₀W₀'s have that energy too, so a level just beyond another method's edge (a negative depth) can be inside a free sheet's gap. The screened hybrid's depths can be a few tenths of an eV too large, as its gap is mostly wider than G₀W₀'s and lacks spin–orbit coupling. A substrate or a dielectric would narrow the gap, and make donors and acceptors shallower. A carrier spreads over the cell if its mean weight on the outer half of the atoms is over 60% of that on all. A charge that is only such a carrier isn't counted, and a method that doesn't hold a charge has no value for its levels. A defect that is positive at mid-gap acts as a donor, and one that is negative as an acceptor, while a neutral one may still be a deep trap. There two charges are given where a level lies within 0.1 eV, and a neutral defect's spread carrier counts as given up. The screening length is 2π times the in-plane polarisability. One-electron levels are Kohn–Sham eigenvalues above that method's valence band, aligned by the far atoms with no charge correction. They're among the ten bands on either side of the last filled one, less those that spread over the cell. Without spin or spin–orbit coupling each holds two electrons. HSE06's solid reservoirs have r²SCAN+rVV10's cells, which are scaled to its own minimum unless they hold layers, chains or molecules. In a limit that is rich in one of the host's elements, the monolayer sets the other's, and no further compound is considered. A method in which the monolayer is unstable against its elements has no such limits. Heights count from the bent sheet, and nearest atoms are in Å from the defect's middle, with z along the normal. Moments are Hirshfeld's. A small v is a vacancy.", "notes": ["The functionals differ over magnetic metals, and HSE06 suits them least, so formation energies from metallic Cr are less sure, though the levels don't rest on that. In HSE06, r²SCAN+rVV10 and rev-vdW-DF2 that metal has 3.2, 2.4 and 0.7 μB, and a cohesion of 2.8, 3.7 and 4.3 eV an atom.", "At the charge -2, HSE06 didn't hold a further electron at the defect.", "In the screened hybrid the charge +2 isn't listed as stable, since it's the lowest only at Fermi levels where the perfect sheet itself traps carriers, or within 0.05 eV of those."], "host_values": {"lattice_constants_Å": {"HSE06": [4.039], "r²SCAN+rVV10": [4.007], "rev-vdW-DF2": [4.049]}, "bonds_in_HSE06_Å": {"In–Se": [2.65], "In–In": [2.8]}, "band_gap_eV": {"HSE06": 2.27, "screened hybrid": 3.18, "r²SCAN+rVV10": 2.07, "rev-vdW-DF2": 1.46, "r²SCAN+rVV10 with spin–orbit coupling": 2.05, "G₀W₀ from r²SCAN, on HSE06's structure": 3.02}, "valence_band_from_the_vacuum_eV": {"HSE06": -6.43, "screened hybrid": -6.95, "r²SCAN+rVV10": -6.27, "rev-vdW-DF2": -6.16, "r²SCAN+rVV10 with spin–orbit coupling": -6.24}, "static_screening_length_in_r²SCAN+rVV10_Å": 40.1, "carriers_trapped_by_the_perfect_sheet": {"about": "In the same cells and methods, the sheet with no defect was searched for a pair of holes or of electrons that traps itself, from joined atoms and broken bonds, and in HSE06 for a single carrier, from a few distortions. A positive depth means that they are lower trapped than in the band, and a negative one that the state is metastable. No barrier to trapping was calculated, and none of this was checked against a measurement.", "states": [{"carriers": "a hole", "structure_in_HSE06": "No bond is made or broken. The largest moment is 0.09 μB, on Se.", "transition": "(+1/0)", "above_the_valence_band_eV": {"HSE06": -0.24, "screened hybrid": 0.2}}, {"carriers": "two holes", "structure_in_HSE06": "One In lies 1.09 Å outwards from a site of In, with 3 Se at 2.52 Å. One In lies 1.09 Å outwards from a site of In, with 3 Se at 2.52 Å. Those two sites are 2.80 Å apart, one above the other.", "transition": "(+2/0)", "above_the_valence_band_eV": {"HSE06": -0.41, "screened hybrid": -0.05, "r²SCAN+rVV10": -0.74}}]}, "formation_energy_eV_per_formula_unit": {"HSE06": -1.29, "r²SCAN+rVV10": -1.2, "rev-vdW-DF2": -0.89}}, "formation_energy_when_neutral_eV": {"from bcc Cr": {"HSE06": 1.84, "r²SCAN+rVV10": 2.34, "rev-vdW-DF2": 2.66}}, "energy_released_as_the_free_neutral_atom_joins_the_sheet_eV": {"HSE06": 0.97, "r²SCAN+rVV10": 1.4, "rev-vdW-DF2": 1.67}, "charge_with_the_Fermi_level_at_mid_gap": {"HSE06": "+1", "screened hybrid": "+1", "r²SCAN+rVV10": "+1", "rev-vdW-DF2": "+1"}, "charges_stable_within_the_gap": {"HSE06": [1, 0], "screened hybrid": [1, 0, -1]}, "charge_transition_levels": [{"transition": "(+2/+1)", "from_the_vacuum_eV": {"HSE06": -6.76, "screened hybrid": -6.84, "r²SCAN+rVV10": -6.7, "rev-vdW-DF2": -6.62, "r²SCAN+rVV10 with spin–orbit coupling": -6.69}, "above_the_valence_band_eV": {"HSE06": -0.33, "screened hybrid": 0.1, "r²SCAN+rVV10": -0.43, "rev-vdW-DF2": -0.46, "r²SCAN+rVV10 with spin–orbit coupling": -0.45}, "below_the_conduction_band_eV": {"HSE06": 2.6, "screened hybrid": 3.07, "r²SCAN+rVV10": 2.5, "rev-vdW-DF2": 1.92, "r²SCAN+rVV10 with spin–orbit coupling": 2.5}, "notes_on_the_results": {"caution": ["In HSE06 and the screened hybrid the perfect sheet's own level for trapped holes is deeper than this one or within 0.2 eV of it, so in this step the defect holds them little better, if at all."]}}, {"transition": "(+1/0)", "from_the_vacuum_eV": {"HSE06": -4.76, "screened hybrid": -4.87, "r²SCAN+rVV10": -4.97, "rev-vdW-DF2": -5.29, "r²SCAN+rVV10 with spin–orbit coupling": -4.97}, "above_the_valence_band_eV": {"HSE06": 1.67, "screened hybrid": 2.08, "r²SCAN+rVV10": 1.3, "rev-vdW-DF2": 0.87, "r²SCAN+rVV10 with spin–orbit coupling": 1.27}, "below_the_conduction_band_eV": {"HSE06": 0.6, "screened hybrid": 1.1, "r²SCAN+rVV10": 0.77, "rev-vdW-DF2": 0.59, "r²SCAN+rVV10 with spin–orbit coupling": 0.78}}, {"transition": "(0/-1)", "from_the_vacuum_eV": {"HSE06": -3.95, "screened hybrid": -4.0, "r²SCAN+rVV10": -3.99, "r²SCAN+rVV10 with spin–orbit coupling": -3.98}, "above_the_valence_band_eV": {"HSE06": 2.48, "screened hybrid": 2.95, "r²SCAN+rVV10": 2.28, "r²SCAN+rVV10 with spin–orbit coupling": 2.26}, "below_the_conduction_band_eV": {"HSE06": -0.21, "screened hybrid": 0.23, "r²SCAN+rVV10": -0.21, "r²SCAN+rVV10 with spin–orbit coupling": -0.21}}], "agreement_of_the_methods": "HSE06, r²SCAN+rVV10 and rev-vdW-DF2 agree on the sign of the formation energy from the elements, and span 0.82 eV, or 31% of the largest. HSE06, screened hybrid, r²SCAN+rVV10 and rev-vdW-DF2 agree on its charge at mid-gap. From the vacuum, the 4 functionals' (+2/+1) levels span 0.22 eV, or 10% of HSE06's gap. From the vacuum, the 4 functionals' (+1/0) levels span 0.53 eV, or 23% of HSE06's gap. From the vacuum, the 3 functionals' (0/-1) levels span 0.05 eV, or 2% of HSE06's gap.", "states": [{"charge": 2, "method": "HSE06", "net_spin_μB": 4, "structure": "One Cr lies 1.08 Å beyond the sheet's outer plane of atoms, in a hollow, with 3 Se at 2.48, 2.51 and 2.54 Å.", "largest_moments_μB": ["Cr 3.89"], "Bader_charges_e": ["Cr +1.14"], "one_electron_levels_in_the_gap_eV": {"HSE06": ["0.90: up, empty, 65% on Cr, 23% on Se, 12% on In", "2.07: up, empty, 48% on Se, 41% on In, 10% on Cr"], "r²SCAN+rVV10 with spin–orbit coupling": ["0.24: empty", "1.81: empty"]}, "charge_correction_eV": 2.83, "nearest_atoms": ["Cr 0.00 0.00 3.60", "Se -0.01 -2.22 2.50", "Se -1.98 1.09 2.51", "Se 2.01 1.12 2.52", "In 0.01 2.41 1.20", "In 2.14 -1.24 1.18", "In -2.15 -1.25 1.16"], "next_states_found": [{"higher_by_eV": {"HSE06": 0.23}, "net_spin_μB": 4, "structure": "One Cr lies 1.28 Å beyond the sheet's outer plane of atoms, in line with a site of In along the normal, with 3 Se at 2.50 (×2) and 2.64 Å and 1 In at 2.95 Å. The sheet bends by 0.2 Å across the cell."}]}, {"charge": 1, "method": "HSE06", "net_spin_μB": 5, "structure": "One Cr lies 1.33 Å beyond the sheet's outer plane of atoms, in a hollow, with 3 Se at 2.66 Å.", "largest_moments_μB": ["Cr 4.64", "Se 0.06", "Se 0.06", "Se 0.06"], "Bader_charges_e": ["Cr +0.78"], "one_electron_levels_in_the_gap_eV": {"HSE06": ["0.02 (×2): up, filled, 66% on Cr, 22% on Se, 12% on In", "0.07: up, filled, 58% on Cr, 29% on Se, 14% on In", "0.46 (×2): up, filled, 70% on Cr, 19% on Se, 10% on In"], "r²SCAN+rVV10 with spin–orbit coupling": ["0.58: filled", "0.62 (×2): filled", "0.96 (×2): filled", "1.90: empty"]}, "charge_correction_eV": 0.74, "nearest_atoms": ["Cr 0.00 0.00 3.90", "Se -0.01 -2.29 2.54", "Se 1.98 1.15 2.54", "Se -1.99 1.15 2.54", "In 2.07 -1.19 1.25", "In -2.08 -1.19 1.25", "In -0.01 2.40 1.25"], "next_states_found": [{"higher_by_eV": {"HSE06": 0.06}, "net_spin_μB": 5, "structure": "One Cr lies 1.44 Å beyond the sheet's outer plane of atoms, in line with a site of In along the normal, with 3 Se at 2.69 Å and 1 In at 2.96 Å."}]}, {"charge": 0, "method": "HSE06", "net_spin_μB": 4, "structure": "One Cr lies 0.56 Å beyond the sheet's outer plane of atoms, in a hollow, with 3 Se at 2.46, 2.52 and 2.94 Å and 2 In at 2.63 and 3.18 Å. Of the host's atoms, these have drawn apart: In–Se from 2.65 to 3.69 Å.", "largest_moments_μB": ["Cr 4.08", "In -0.08", "In -0.08", "Se 0.05"], "Bader_charges_e": ["Cr +0.79"], "one_electron_levels_in_the_gap_eV": {"HSE06": ["0.03 (×2): up, filled, 57% on Se, 26% on In, 16% on Cr", "0.30: up, filled, 45% on Cr, 30% on Se, 26% on In", "1.02: down, filled, 49% on In, 37% on Se, 14% on Cr"], "r²SCAN+rVV10 with spin–orbit coupling": ["0.10: filled", "0.21: filled", "0.38: filled", "0.65: filled", "0.73: filled", "0.94: filled"]}, "nearest_atoms": ["Cr 0.00 0.00 3.24", "Se 1.36 2.05 3.31", "Se -0.87 -2.34 2.86", "In 1.40 -1.02 1.26", "Se -2.58 1.30 2.70", "In -0.53 2.65 1.56", "In -2.68 -1.06 1.42"], "next_states_found": [{"higher_by_eV": {"HSE06": 0.15}, "net_spin_μB": 6, "structure": "One Cr lies 1.38 Å beyond the sheet's outer plane of atoms, in a hollow, with 3 Se at 2.68 Å."}, {"higher_by_eV": {"HSE06": 0.21}, "net_spin_μB": 6, "structure": "One Cr lies 1.47 Å beyond the sheet's outer plane of atoms, in line with a site of In along the normal, with 3 Se at 2.70 Å and 1 In at 2.96 Å."}]}, {"charge": -1, "method": "HSE06", "net_spin_μB": 5, "structure": "One Se lies 0.78 Å outwards and 0.81 Å sideways from a site of Se, with 1 Cr at 2.48 Å and 2 In at 2.64 and 2.69 Å. From it, that site's other neighbours are 1 In at 3.70 Å. One Cr lies 0.54 Å beyond the sheet's outer plane of atoms, with 2 Se at 2.49 Å and 2 In at 2.75 and 3.27 Å. Of the host's atoms, these have drawn together: In–In from 4.04 to 3.14 Å. Of the host's atoms, these have drawn apart: In–Se from 2.65 to 3.76 Å. The sheet bends by 0.1 Å across the cell.", "largest_moments_μB": ["Cr 4.26", "In 0.18", "In 0.08", "In 0.06", "Se 0.05"], "Bader_charges_e": ["Se -0.85", "Cr +0.74"], "one_electron_levels_in_the_gap_eV": {"HSE06": ["0.02: up, filled, 61% on Se, 31% on In, 8% on Cr", "0.07 (×2): up, filled, 54% on Se, 27% on In, 18% on Cr", "0.15: up, filled, 51% on Se, 26% on Cr, 24% on In", "0.33: up, filled, 46% on Cr, 30% on Se, 25% on In", "1.57: up, filled, 56% on In, 36% on Se, 7% on Cr", "0.06: down, filled, 66% on Se, 34% on In", "0.09: down, filled, 65% on Se, 35% on In", "1.18: down, filled, 51% on In, 41% on Se, 8% on Cr"], "r²SCAN+rVV10 with spin–orbit coupling": ["0.05 (×2): filled", "0.09 (×2): filled", "0.19: filled", "0.33: filled", "0.53: filled", "0.71: filled", "0.78: filled", "1.06: filled", "1.51: filled"]}, "charge_correction_eV": 0.66, "nearest_atoms": ["Se 0.49 1.13 3.53", "Cr -0.49 -1.13 3.25", "In 2.41 1.24 1.65", "Se -1.64 -3.31 2.92", "In -1.32 1.60 1.66", "In 1.18 -1.60 1.13", "Se -3.43 0.31 2.71", "In -3.42 -2.06 1.46", "Se 2.65 3.83 2.69", "Se -1.51 4.02 2.73", "Se 2.69 -3.28 2.66", "Se 4.66 0.26 2.73"], "next_states_found": [{"higher_by_eV": {"HSE06": 0.1}, "net_spin_μB": 3, "structure": "One Cr lies 0.61 Å beyond the sheet's outer plane of atoms, in a hollow, with 2 Se at 2.47 and 2.49 Å and 3 In at 2.68, 3.31 and 3.36 Å. Of the host's atoms, these have drawn together: In–In from 4.04 to 3.24 Å. Of the host's atoms, these have drawn apart: In–Se from 2.65 to 3.47 Å and In–Se from 2.65 to 3.82 Å. Its moments are opposed (a broken-symmetry state), so this isn't a true gap between multiplets."}]}], "lowest_neutral_shapes_of_the_search": [{"method": "r²SCAN+rVV10, roughly, in the small cell", "above_the_lowest_eV": 0.0, "net_spin_μB": 4, "structure": "One Cr lies 0.50 Å beyond the sheet's outer plane of atoms, in a hollow, with 3 Se at 2.43, 2.50 and 2.79 Å and 3 In at 2.61, 3.06 and 3.29 Å. Of the host's atoms, these have drawn apart: In–Se from 2.64 to 3.10 Å and In–Se from 2.64 to 3.58 Å."}, {"method": "r²SCAN+rVV10, roughly, in the small cell", "above_the_lowest_eV": 0.01, "net_spin_μB": 4, "structure": "One Cr lies 0.45 Å beyond the sheet's outer plane of atoms, in a hollow, with 3 Se at 2.46 (×2) and 2.78 Å and 3 In at 2.60, 3.15 and 3.17 Å. Of the host's atoms, these have drawn apart: In–Se from 2.64 to 3.35 Å and In–Se from 2.64 to 3.36 Å."}, {"method": "r²SCAN+rVV10, roughly, in the small cell", "above_the_lowest_eV": 0.46, "net_spin_μB": 6, "structure": "One Cr lies 1.38 Å beyond the sheet's outer plane of atoms, in a hollow, with 3 Se at 2.62 (×2) and 2.67 Å."}, {"method": "r²SCAN+rVV10, roughly, in the small cell", "above_the_lowest_eV": 0.53, "net_spin_μB": 4, "structure": "One Cr lies 1.31 Å beyond the sheet's outer plane of atoms, in a hollow, with 3 Se at 2.56 and 2.60 (×2) Å and 1 In at 3.30 Å."}], "run_times": ["r²SCAN+rVV10 single point in our DFT code (36 atoms): 12 s on 4 vCPUs (AMD EPYC).", "r²SCAN+rVV10 rough relaxations of the search, up to eight in turn, in our DFT code, 26 runs (37 atoms): 64 to 5,282 s each on 4 vCPUs (AMD EPYC 9755).", "relaxations with a learned potential, and not DFT (37 atoms): 2 s on one shared H100.", "relaxations with the learned potential PET-MAD, and not DFT (37 atoms): 123 s on 16 vCPUs (AMD EPYC).", "r²SCAN+rVV10 single point in our DFT code, 6 runs (144 to 145 atoms): 79 to 388 s each on 16 vCPUs (AMD EPYC, AMD EPYC 9755, Intel Xeon 6975P-C).", "r²SCAN+rVV10 relaxation in our DFT code, 12 runs (145 atoms): 409 to 1,153 s each on 16 vCPUs (AMD EPYC 9755, Intel Xeon 6975P-C, Intel Xeon Platinum 8488C).", "r²SCAN+rVV10 relaxation in our DFT code, in which at least one calculation stopped for want of memory, 5 runs (145 atoms): 457 to 609 s each on 16 vCPUs (AMD EPYC 9755, Intel Xeon 6975P-C).", "r²SCAN+rVV10 relaxation in our DFT code, 5 runs (145 atoms): 18 to 31 s each on one H100.", "HSE06 single point in our DFT code (144 atoms): 15 s on one H200.", "HSE06 relaxation in our DFT code, 18 runs (145 atoms): 22 to 42 s each on one H100.", "HSE06 search for a lower electronic state in our DFT code, 5 runs (145 atoms): 63 to 117 s each on one H100.", "r²SCAN+rVV10 search for a lower electronic state in our DFT code, 6 runs (145 atoms): 963 to 1,534 s each on 16 vCPUs (AMD EPYC 9755, Intel Xeon 6975P-C).", "screened hybrid single point in our DFT code (144 atoms): 53 s on one H200.", "screened hybrid single point with a search for a lower electronic state in our DFT code, 4 runs (145 atoms): 184 to 324 s each on one H100.", "rev-vdW-DF2 single point in our DFT code (144 atoms): 48 s on 16 vCPUs (AMD EPYC).", "rev-vdW-DF2 relaxation with a search for a lower electronic state in our DFT code, 4 runs (145 atoms): 501 to 948 s each on 16 vCPUs (AMD EPYC 9755, Intel Xeon 6975P-C).", "r²SCAN+rVV10 spin–orbit single point in our DFT code (144 atoms): 18 s on one H200.", "r²SCAN+rVV10 spin–orbit single point with a search for a lower electronic state in our DFT code, 4 runs (145 atoms): 61 to 97 s each on one H100."]}